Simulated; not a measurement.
{"formula": "SrPb4S5", "space_group": "Immm", "property": "refractive index and optical absorption", "method": {"name": "r²SCAN+rVV10 by independent particles, moved to HSE06's gap, without excitons, local fields, phonons or spin–orbit coupling", "program": "dft", "known_error": "In our test on PbTe, whose gap spin–orbit coupling nearly closes, this method falsely made it a solar cell of 28% efficiency."}, "notes": ["If p, d or f levels of Pb form a band edge, spin–orbit coupling mixes them, which can brighten a weak or forbidden transition, though not one that parity forbids, and can shrink the spread between polarisations.", "The onsets share the error of HSE06's gap. In our tests on 56 compounds of Tl, Pb or Bi, HSE06 without spin–orbit coupling missed the measured gap by 0.5 eV on average, and was usually too wide.", "Coordinates of k are in the reciprocal axes of the conventional cell.", "The remaining notes are on the crystal's structure and ground state.", "Without spin–orbit coupling, the gap in r²SCAN+rVV10 of a compound of Pb, Bi or Po can be far wider than the real one, as it is in PbTe and Bi₂Te₃.", "With spin–orbit coupling a gap in r²SCAN+rVV10 is usually too narrow, so it needn't be nearer the real one than the gap without."], "caution": "Some of these results are doubtful; see the notes after them.", "structure": {"cell": {"a": 4.215, "b": 5.954, "c": 21.088}, "sites": [["Sr", "2a", 0, 0, 0], ["Pb", "4i", 0, 0, 0.2004], ["Pb", "4i", 0, 0, 0.3996], ["S", "2d", 0.5, 0, 0.5], ["S", "4j", 0.5, 0, 0.1], ["S", "4j", 0.5, 0, 0.3002]], "relaxed_in": "r²SCAN+rVV10", "starting_structure": "a calculated one from the Alexandria database"}, "values": {"refractive_index_at_long_wavelengths": 3.25, "electronic_permittivity": 10.6, "refractive_index_at_589_nm": 3.92, "refractive_index_at_589_nm_by_polarisation": {"along a": 3.86, "along b": 4.11, "along c": 3.78}, "birefringence_at_long_wavelengths": 0.169, "birefringence_at_589_nm": 0.33, "abbe_number": null, "onset_of_direct_absorption_at_1_per_μm_eV": 1.61, "onset_above_band_gap_eV": 0.16, "onset_of_direct_absorption_at_10_per_μm_eV": 2.3, "direct_absorption_at_589_nm_per_μm": 6.6, "efficiency_of_an_ideal_solar_cell_0.5_μm_thick_by_direct_absorption_percent": 27.8}, "ground_state": {"method": "r²SCAN+rVV10", "program": "dft", "energy_above_hull_meV_per_atom": 5, "magnetic_order": "none"}, "notes_on_the_results": {"notes": ["Spin–orbit coupling takes much of HSE06's gap, so this spectrum, which lacks it, may be far from the real one.", "Every transition is moved up by 0.25 eV, which makes the least direct gap 1.46 eV, as in HSE06. That is also its band gap, to within 0.02 eV.", "The transition across r²SCAN+rVV10's least direct gap, at a point near k = (0, 0.47, 0), is weak: its Kane energy 2|p|²/m is 0.61 eV, as a mean over polarisations (0.00 along a, 0.00 along b and 1.8 along c). The first transition at that point whose mean Kane energy is 1 eV or more lies 0.26 eV higher.", "Some polarisation reaches 1 per μm at 1.51 eV, and at 1.74 eV all of them do, a spread of 0.23 eV. By axis, it is first reached at 1.74 eV along a, 1.61 eV along b and 1.51 eV along c.", "Up to 8 eV, the mean ε₂, smoothed by 0.1 eV, has a peak of 23 at 3.7 eV.", "Light of 589 nm lies above the direct gap, so the index there is the real part of a complex one, which we haven't tested and which can change fast with the wavelength. The mean index rises by 0.4002 from 656 to 486 nm, for an Abbe number of 7.3, which doesn't count, since the crystal absorbs at or near those wavelengths.", "Sunlight (AM1.5G) offers 30.7 mA/cm² above the band gap of 1.45 eV, of which a film 500 nm thick on a mirror, with no reflection at its front, absorbs 26.2. With only the radiative loss of a perfect absorber with that gap, a film's efficiency would be 27.8%.", "Spin–orbit coupling, which is left out, narrows the least direct gap by 0.59 eV, and may move the onsets by as much. The absorption at 589 nm could then be much stronger. A solar cell's efficiency could be far from this one."]}, "run_times": {"this_property": ["HSE06 single point with band energies (10 atoms, 64 k-points, bands at 4 k-points): 27 s on 16 vCPUs (Intel Xeon).", "r²SCAN+rVV10 single point with independent-particle optics (10 atoms, 64 k-points, 101 bands, k·p interpolation between the k-points): 55 s on 4 vCPUs (Intel Xeon).", "r²SCAN+rVV10 single point with independent-particle optics (10 atoms, 64 k-points, 1 k-point for the optics, 21 empty bands): 31 s on 4 vCPUs (Intel Xeon).", "Together these used 13 vCPU-minutes."]}}